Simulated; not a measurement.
{"series": "A free film of polar orthorhombic (Pca2₁) HfO2 with (111) faces, 3 layers of cations thick, at its crystal's own lattice", "what_changes": "what cancels the polarisation's bound charge", "about": "These values are gathered from the members' own records, and the series may have further members that aren't given here. A pair of members is compared in the methods that have both. The methods disagree on it if two put it in opposite orders, each by more than any stated margin, and it's otherwise too close to tell if one is within that margin. Signs are counted likewise. A percentage is null where the mean size is within the margin. Agreement between methods doesn't show that they're right.", "quantities": [{"quantity": "the film's gap, in eV", "methods_and_checks": [{"for": ["nothing"], "about": "Single points, in VASP unless another code is named, on r²SCAN+rVV10 structures that the learned potential PET-MAD searched, at 0 K with static nuclei. One-shot HSE06 is HSE06's energy and levels on r²SCAN+rVV10's orbitals, without self-consistency. The crystals' ionisation energies in HSE06, one-shot or self-consistent, against 9 from photoemission on oxides and GaN: 7% off on average (our mark is 10%), and 3 are too large in size; the changes between them are 71% off (mark 50%), and 24 of 27 go the right way. This missed our marks. A search with twice the effort, from another seed, found a lower form, by over 0.02 J/m², in 0 of 40 bare films that keep their phase. The largest gain was 0.00 J/m², or 0% of their mean surface energy. The records give the forms so found, but a film with no such start may have missed as much. One-shot gaps are wider than self-consistent ones by 10% in TiO2, 32% in CeO2, and within 5% of them in our other compounds that had both."}, {"for": ["1 × (F⁻ added on the polarisation's positive face and O replaced by F on its negative one)"], "about": "Single points, in VASP unless another code is named, on r²SCAN+rVV10 structures that the learned potential PET-MAD searched, at 0 K with static nuclei. One-shot HSE06 is HSE06's energy and levels on r²SCAN+rVV10's orbitals, without self-consistency. The crystals' ionisation energies in HSE06, one-shot or self-consistent, against 9 from photoemission on oxides and GaN: 7% off on average (our mark is 10%), and 3 are too large in size; the changes between them are 71% off (mark 50%), and 24 of 27 go the right way. This missed our marks. A search with twice the effort, from another seed, found a lower form, by over 0.02 J/m², in 3 of 34 films with an ending or moved ions that keep their phase. The largest gain was 0.09 J/m², or 8% of their mean surface energy. The records give the forms so found, but a film with no such start may have missed as much. One-shot gaps are wider than self-consistent ones by 10% in TiO2, 32% in CeO2, and within 5% of them in our other compounds that had both."}, {"for": ["1 × (OH⁻ added on the polarisation's positive face and H⁺ added on its negative one)"], "about": "Single points, in VASP unless another code is named, on r²SCAN+rVV10 structures that the learned potential PET-MAD searched, at 0 K with static nuclei. One-shot HSE06 is HSE06's energy and levels on r²SCAN+rVV10's orbitals, without self-consistency. The crystals' ionisation energies in HSE06, one-shot or self-consistent, against 9 from photoemission on oxides and GaN: 7% off on average (our mark is 10%), and 3 are too large in size; the changes between them are 71% off (mark 50%), and 24 of 27 go the right way. This missed our marks. A search with twice the effort, from another seed, found a lower form, by over 0.02 J/m², in 3 of 34 films with an ending or moved ions that keep their phase. The largest gain was 0.09 J/m², or 8% of their mean surface energy. The records give the forms so found, but a film with no such start may have missed as much. With hydrogen on the faces, the levels depend on which of several nearly tied arrangements is lowest. In 33 of our first 94 watered films with several forms, those within 0.1 eV of each other differed by over 0.5 eV in the vacuum's step, and by up to 1.9 eV, or 30% of an ionisation energy. One-shot gaps are wider than self-consistent ones by 10% in TiO2, 32% in CeO2, and within 5% of them in our other compounds that had both."}], "members": [{"member": "nothing", "note": "Its faces have over 11 μC/cm² of uncancelled charge.", "r²SCAN+rVV10": 3.84, "one-shot HSE06": 5.01, "HSE06": 4.82}, {"member": "1 × (F⁻ added on the polarisation's positive face and O replaced by F on its negative one)", "r²SCAN+rVV10": 4.63, "one-shot HSE06": 5.86, "HSE06": 5.77}, {"member": "1 × (OH⁻ added on the polarisation's positive face and H⁺ added on its negative one)", "r²SCAN+rVV10": 4.41, "one-shot HSE06": 5.66, "HSE06": 5.54}], "agreement": {"margin": 0.05, "all methods": {"on_each_member's_sign": {"agree": 3, "disagree": 0}, "on_each_pair's_order": {"agree": 3, "disagree": 0}}, "one-shot HSE06 against r²SCAN+rVV10": {"on_each_member's_sign": {"agree": 3, "disagree": 0}, "on_each_pair's_order": {"agree": 3, "disagree": 0}, "mean_difference": 1.22, "mean_absolute_difference_as_percent_of_the_mean_size": 28.3, "mean_absolute_difference_in_changes_between_members_as_percent_of_their_mean_size": 10.1}, "HSE06 against r²SCAN+rVV10": {"on_each_member's_sign": {"agree": 3, "disagree": 0}, "on_each_pair's_order": {"agree": 3, "disagree": 0}, "mean_difference": 1.08, "mean_absolute_difference_as_percent_of_the_mean_size": 25.2, "mean_absolute_difference_in_changes_between_members_as_percent_of_their_mean_size": 20.3}}}, {"quantity": "the crystal's ionisation energy through the film's faces, as their mean, in eV", "methods_and_checks": [{"for": ["nothing"], "about": "Single points, in VASP unless another code is named, on r²SCAN+rVV10 structures that the learned potential PET-MAD searched, at 0 K with static nuclei. One-shot HSE06 is HSE06's energy and levels on r²SCAN+rVV10's orbitals, without self-consistency. The crystals' ionisation energies in HSE06, one-shot or self-consistent, against 9 from photoemission on oxides and GaN: 7% off on average (our mark is 10%), and 3 are too large in size; the changes between them are 71% off (mark 50%), and 24 of 27 go the right way. This missed our marks. A search with twice the effort, from another seed, found a lower form, by over 0.02 J/m², in 0 of 40 bare films that keep their phase. The largest gain was 0.00 J/m², or 0% of their mean surface energy. The records give the forms so found, but a film with no such start may have missed as much. One-shot gaps are wider than self-consistent ones by 10% in TiO2, 32% in CeO2, and within 5% of them in our other compounds that had both."}, {"for": ["1 × (F⁻ added on the polarisation's positive face and O replaced by F on its negative one)"], "about": "Single points, in VASP unless another code is named, on r²SCAN+rVV10 structures that the learned potential PET-MAD searched, at 0 K with static nuclei. One-shot HSE06 is HSE06's energy and levels on r²SCAN+rVV10's orbitals, without self-consistency. The crystals' ionisation energies in HSE06, one-shot or self-consistent, against 9 from photoemission on oxides and GaN: 7% off on average (our mark is 10%), and 3 are too large in size; the changes between them are 71% off (mark 50%), and 24 of 27 go the right way. This missed our marks. A search with twice the effort, from another seed, found a lower form, by over 0.02 J/m², in 3 of 34 films with an ending or moved ions that keep their phase. The largest gain was 0.09 J/m², or 8% of their mean surface energy. The records give the forms so found, but a film with no such start may have missed as much. One-shot gaps are wider than self-consistent ones by 10% in TiO2, 32% in CeO2, and within 5% of them in our other compounds that had both."}, {"for": ["1 × (OH⁻ added on the polarisation's positive face and H⁺ added on its negative one)"], "about": "Single points, in VASP unless another code is named, on r²SCAN+rVV10 structures that the learned potential PET-MAD searched, at 0 K with static nuclei. One-shot HSE06 is HSE06's energy and levels on r²SCAN+rVV10's orbitals, without self-consistency. The crystals' ionisation energies in HSE06, one-shot or self-consistent, against 9 from photoemission on oxides and GaN: 7% off on average (our mark is 10%), and 3 are too large in size; the changes between them are 71% off (mark 50%), and 24 of 27 go the right way. This missed our marks. A search with twice the effort, from another seed, found a lower form, by over 0.02 J/m², in 3 of 34 films with an ending or moved ions that keep their phase. The largest gain was 0.09 J/m², or 8% of their mean surface energy. The records give the forms so found, but a film with no such start may have missed as much. With hydrogen on the faces, the levels depend on which of several nearly tied arrangements is lowest. In 33 of our first 94 watered films with several forms, those within 0.1 eV of each other differed by over 0.5 eV in the vacuum's step, and by up to 1.9 eV, or 30% of an ionisation energy. One-shot gaps are wider than self-consistent ones by 10% in TiO2, 32% in CeO2, and within 5% of them in our other compounds that had both."}], "members": [{"member": "nothing", "note": "Its faces have over 11 μC/cm² of uncancelled charge."}, {"member": "1 × (F⁻ added on the polarisation's positive face and O replaced by F on its negative one)", "r²SCAN+rVV10": 7.64, "one-shot HSE06": 8.4, "HSE06": 8.38}, {"member": "1 × (OH⁻ added on the polarisation's positive face and H⁺ added on its negative one)", "r²SCAN+rVV10": 6.84, "one-shot HSE06": 7.59, "HSE06": 7.55}], "agreement": {"margin": 0.05, "all methods": {"on_each_member's_sign": {"agree": 2, "disagree": 0}, "on_each_pair's_order": {"agree": 1, "disagree": 0}}, "one-shot HSE06 against r²SCAN+rVV10": {"on_each_member's_sign": {"agree": 2, "disagree": 0}, "on_each_pair's_order": {"agree": 1, "disagree": 0}, "mean_difference": 0.755, "mean_absolute_difference_as_percent_of_the_mean_size": 10.4, "mean_absolute_difference_in_changes_between_members_as_percent_of_their_mean_size": 1.3}, "HSE06 against r²SCAN+rVV10": {"on_each_member's_sign": {"agree": 2, "disagree": 0}, "on_each_pair's_order": {"agree": 1, "disagree": 0}, "mean_difference": 0.725, "mean_absolute_difference_as_percent_of_the_mean_size": 10.0, "mean_absolute_difference_in_changes_between_members_as_percent_of_their_mean_size": 3.8}}}, {"quantity": "the mean surface stress, in N/m", "methods_and_checks": [{"for": ["nothing"], "about": "Single points, in VASP unless another code is named, on r²SCAN+rVV10 structures that the learned potential PET-MAD searched, at 0 K with static nuclei. One-shot HSE06 is HSE06's energy and levels on r²SCAN+rVV10's orbitals, without self-consistency. It hasn't been checked against measurements. A search with twice the effort, from another seed, found a lower form, by over 0.02 J/m², in 0 of 40 bare films that keep their phase. The largest gain was 0.00 J/m², or 0% of their mean surface energy. The records give the forms so found, but a film with no such start may have missed as much."}, {"for": ["1 × (F⁻ added on the polarisation's positive face and O replaced by F on its negative one)", "1 × (OH⁻ added on the polarisation's positive face and H⁺ added on its negative one)"], "about": "Single points, in VASP unless another code is named, on r²SCAN+rVV10 structures that the learned potential PET-MAD searched, at 0 K with static nuclei. One-shot HSE06 is HSE06's energy and levels on r²SCAN+rVV10's orbitals, without self-consistency. It hasn't been checked against measurements. A search with twice the effort, from another seed, found a lower form, by over 0.02 J/m², in 3 of 34 films with an ending or moved ions that keep their phase. The largest gain was 0.09 J/m², or 8% of their mean surface energy. The records give the forms so found, but a film with no such start may have missed as much."}], "members": [{"member": "nothing", "note": "Its faces have over 11 μC/cm² of uncancelled charge."}, {"member": "1 × (F⁻ added on the polarisation's positive face and O replaced by F on its negative one)", "r²SCAN+rVV10": 3.7}, {"member": "1 × (OH⁻ added on the polarisation's positive face and H⁺ added on its negative one)", "r²SCAN+rVV10": 4.23}]}, {"quantity": "the vacuum's level beside the polarisation's negative face, over that beside its positive one, in eV", "methods_and_checks": [{"for": ["nothing"], "about": "Single points, in VASP unless another code is named, on r²SCAN+rVV10 structures that the learned potential PET-MAD searched, at 0 K with static nuclei. One-shot HSE06 is HSE06's energy and levels on r²SCAN+rVV10's orbitals, without self-consistency. It hasn't been checked against measurements. A search with twice the effort, from another seed, found a lower form, by over 0.02 J/m², in 0 of 40 bare films that keep their phase. The largest gain was 0.00 J/m², or 0% of their mean surface energy. The records give the forms so found, but a film with no such start may have missed as much."}, {"for": ["1 × (F⁻ added on the polarisation's positive face and O replaced by F on its negative one)"], "about": "Single points, in VASP unless another code is named, on r²SCAN+rVV10 structures that the learned potential PET-MAD searched, at 0 K with static nuclei. One-shot HSE06 is HSE06's energy and levels on r²SCAN+rVV10's orbitals, without self-consistency. It hasn't been checked against measurements. A search with twice the effort, from another seed, found a lower form, by over 0.02 J/m², in 3 of 34 films with an ending or moved ions that keep their phase. The largest gain was 0.09 J/m², or 8% of their mean surface energy. The records give the forms so found, but a film with no such start may have missed as much."}, {"for": ["1 × (OH⁻ added on the polarisation's positive face and H⁺ added on its negative one)"], "about": "Single points, in VASP unless another code is named, on r²SCAN+rVV10 structures that the learned potential PET-MAD searched, at 0 K with static nuclei. One-shot HSE06 is HSE06's energy and levels on r²SCAN+rVV10's orbitals, without self-consistency. It hasn't been checked against measurements. A search with twice the effort, from another seed, found a lower form, by over 0.02 J/m², in 3 of 34 films with an ending or moved ions that keep their phase. The largest gain was 0.09 J/m², or 8% of their mean surface energy. The records give the forms so found, but a film with no such start may have missed as much. With hydrogen on the faces, the levels depend on which of several nearly tied arrangements is lowest. In 33 of our first 94 watered films with several forms, those within 0.1 eV of each other differed by over 0.5 eV in the vacuum's step, and by up to 1.9 eV, or 30% of an ionisation energy."}], "members": [{"member": "nothing", "note": "Its faces have over 11 μC/cm² of uncancelled charge.", "r²SCAN+rVV10": 1.19, "r²SCAN": 1.19, "PBEsol": 1.08, "LDA": 1.08}, {"member": "1 × (F⁻ added on the polarisation's positive face and O replaced by F on its negative one)", "r²SCAN+rVV10": -0.54, "r²SCAN": -0.55, "PBEsol": -0.5, "LDA": -0.49}, {"member": "1 × (OH⁻ added on the polarisation's positive face and H⁺ added on its negative one)", "r²SCAN+rVV10": -0.39, "r²SCAN": -0.39, "PBEsol": -0.37, "LDA": -0.37}], "agreement": {"margin": 0.05, "all methods": {"on_each_member's_sign": {"agree": 3, "disagree": 0}, "on_each_pair's_order": {"agree": 3, "disagree": 0}}, "r²SCAN against r²SCAN+rVV10": {"on_each_member's_sign": {"agree": 3, "disagree": 0}, "on_each_pair's_order": {"agree": 3, "disagree": 0}, "mean_difference": -0.00333, "mean_absolute_difference_as_percent_of_the_mean_size": 0.5, "mean_absolute_difference_in_changes_between_members_as_percent_of_their_mean_size": 0.6}, "PBEsol against r²SCAN+rVV10": {"on_each_member's_sign": {"agree": 3, "disagree": 0}, "on_each_pair's_order": {"agree": 3, "disagree": 0}, "mean_difference": -0.0167, "mean_absolute_difference_as_percent_of_the_mean_size": 8.0, "mean_absolute_difference_in_changes_between_members_as_percent_of_their_mean_size": 8.7}, "LDA against r²SCAN+rVV10": {"on_each_member's_sign": {"agree": 3, "disagree": 0}, "on_each_pair's_order": {"agree": 3, "disagree": 0}, "mean_difference": -0.0133, "mean_absolute_difference_as_percent_of_the_mean_size": 8.5, "mean_absolute_difference_in_changes_between_members_as_percent_of_their_mean_size": 9.2}}}, {"quantity": "the polar shift in the film's middle, as a percentage of the crystal's", "methods_and_checks": [{"for": ["nothing"], "about": "Single points, in VASP unless another code is named, on r²SCAN+rVV10 structures that the learned potential PET-MAD searched, at 0 K with static nuclei. One-shot HSE06 is HSE06's energy and levels on r²SCAN+rVV10's orbitals, without self-consistency. It hasn't been checked against measurements. A search with twice the effort, from another seed, found a lower form, by over 0.02 J/m², in 0 of 40 bare films that keep their phase. The largest gain was 0.00 J/m², or 0% of their mean surface energy. The records give the forms so found, but a film with no such start may have missed as much."}, {"for": ["1 × (F⁻ added on the polarisation's positive face and O replaced by F on its negative one)"], "about": "Single points, in VASP unless another code is named, on r²SCAN+rVV10 structures that the learned potential PET-MAD searched, at 0 K with static nuclei. One-shot HSE06 is HSE06's energy and levels on r²SCAN+rVV10's orbitals, without self-consistency. It hasn't been checked against measurements. A search with twice the effort, from another seed, found a lower form, by over 0.02 J/m², in 3 of 34 films with an ending or moved ions that keep their phase. The largest gain was 0.09 J/m², or 8% of their mean surface energy. The records give the forms so found, but a film with no such start may have missed as much."}, {"for": ["1 × (OH⁻ added on the polarisation's positive face and H⁺ added on its negative one)"], "about": "Single points, in VASP unless another code is named, on r²SCAN+rVV10 structures that the learned potential PET-MAD searched, at 0 K with static nuclei. One-shot HSE06 is HSE06's energy and levels on r²SCAN+rVV10's orbitals, without self-consistency. It hasn't been checked against measurements. A search with twice the effort, from another seed, found a lower form, by over 0.02 J/m², in 3 of 34 films with an ending or moved ions that keep their phase. The largest gain was 0.09 J/m², or 8% of their mean surface energy. The records give the forms so found, but a film with no such start may have missed as much. With hydrogen on the faces, the levels depend on which of several nearly tied arrangements is lowest. In 33 of our first 94 watered films with several forms, those within 0.1 eV of each other differed by over 0.5 eV in the vacuum's step, and by up to 1.9 eV, or 30% of an ionisation energy."}], "members": [{"member": "nothing", "note": "Its faces have over 11 μC/cm² of uncancelled charge.", "r²SCAN+rVV10": 76.0}, {"member": "1 × (F⁻ added on the polarisation's positive face and O replaced by F on its negative one)", "r²SCAN+rVV10": 99.0}, {"member": "1 × (OH⁻ added on the polarisation's positive face and H⁺ added on its negative one)", "r²SCAN+rVV10": 102.0}]}]}